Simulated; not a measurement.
{"formula": "SrCrO3", "space_group": "Pm-3m", "property": "magnetic ground state among collinear orders", "method": {"name": "r²SCAN", "program": "dft", "known_error": "On oxides and halides that come out as metals without a U in our tests, it told rightly whether a magnet has a net moment or is an antiferromagnet in 25 of 44, and gave moments to 32 of 38 that have no magnetic order. Its competing phases and elements may have used any of our builds. Put on one zero, their energies agreed within 0.13 meV per atom in nine of ten, but about one magnetic run in fifty ended in another state."}, "notes": ["The moments are spins alone, and a site's is that within a sphere whose radius is about 0.4 of its atom's shortest bond.", "Plain r²SCAN's moments in the antiferromagnetic metals that we tested were about right where the measured ones are large, but 1 to 2 μB too high where those are about 2 μB or less. Plain r²SCAN also gives moments, small or large, to many metals that have no magnetic order.", "Without a U, r²SCAN can turn an insulating oxide or halide with moments into a metal."], "caution": "Some of these results are doubtful; see the notes after them.", "values": {"magnetic_order": "antiferromagnetic", "kind_of_order_is_decided_in_this_method": true, "net_moment_μB_per_formula_unit": 0.0, "site_moments_μB": {"Cr": [1.59, -1.59], "O": [0.11, -0.11, 0.0]}, "list_of_orders": [{"order": "the ground state's order (spins opposed in 2/3 of the Cr–Cr pairs at 3.82 Å)", "energy_meV_per_magnetic_atom": -65}, {"order": "spins opposed in 1/3 of the Cr–Cr pairs at 3.82 Å", "energy_meV_per_magnetic_atom": -52}, {"order": "spins opposed in half of the Cr–Cr pairs at 3.82 Å", "energy_meV_per_magnetic_atom": -49}, {"order": "spins opposed in all of the Cr–Cr pairs at 3.82 Å", "energy_meV_per_magnetic_atom": -36}, {"order": "parallel spins", "energy_meV_per_magnetic_atom": 0}]}, "structure": {"cell": {"a": 3.811}, "sites": [["Sr", "1a", 0, 0, 0], ["Cr", "1b", 0.5, 0.5, 0.5], ["O", "3c", 0, 0.5, 0.5]], "relaxed_in": "r²SCAN", "starting_structure": "a calculated one from the Materials Project"}, "ground_state": {"method": "r²SCAN", "program": "dft", "energy_above_hull_meV_per_atom": 23}, "notes_on_the_results": {"notes": ["By their coarse meshes of k-points, the list's energies can be several meV off.", "Spins are opposed in 2/3 of the Cr–Cr pairs at 3.81 Å and in 2/3 at 5.39 Å. The spins form alternating (110) layers, 2.7 Å apart. The pairs that O bridges at over 140° are Cr–O–Cr at 3.81 Å (180°), 2/3 opposed.", "This is the lowest state found from 18 collinear starts. The list's distances and energies, per Cr, are from rougher runs with fewer k-points, on the structure to which parallel spins first relaxed. With the two compared states relaxed and with the full k-points, this state lies 79 meV per Cr below parallel spins. The list leaves out the state without moments, which lies at +665.", "Parallel spins gain 6.0 meV per Cr on leaving the crystal's symmetry, under which the electrons share a degenerate level's orbitals equally. That comes from filling some of those orbitals rather than others, together with the distortion, and mostly from the filling if the atoms hardly move. The comparison of the orders allows for it.", "In its magnetic order, a distortion strains the crystal by up to 2.2%, which is averaged out in the structure that is given. Before that averaging, Cr has 6 O (2 at 1.86 and 4 at 1.93 Å)."]}}